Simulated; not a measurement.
{"subject": "A step of wet etching: the Si–Si bond of SiH(OH)–SiH₂ in the ring SiH(OH)(SiH₂)₃, attacked in water by HF, with 3 further water molecules", "context": "The cluster is a free molecule that stands for one site of amorphous silicon, with no lattice to hold it. The etchant is met in dilute HF. Clusters and etchants are crossed systematically, so this needn't be a workable etch, and one step's rate isn't a film's etch rate.", "cluster_smiles": "O[SiH:1]1[SiH2][SiH2][SiH2:2]1", "etchant_smiles": "[FH:3]", "numbered_atoms": "1 is the centre, 2 leaves it, and 3 or an atom like it attacks. Protons on N, O, S and halogens are free to move, so the names are of the starting forms.", "total_charge": 0, "method": {"search": "A learned potential (OrbMol-v2), with a correction for the solvent that we fitted to DFT, searched at random for the complexes, intermediates and saddles, with protons passing directly or by way of the other molecules. It kept only paths on which the named etchant breaks the named bond, though a water may bind the centre too, and which leave the cluster's other bonds whole. So an attack by another of the molecules, on another bond or on a capping group may be faster. Most of that search ran on a quicker network that we taught to copy the potential, which then refined the lowest. All structures are closed shells, so no path by way of radicals, or of the solid's own electrons and holes, was searched.", "structures_and_vibrations": "B3LYP-D4 in PySCF, in a C-PCM continuum of water with SMD's radii (but at least 2 Å for metals), then converged the lowest candidates, followed each saddle downhill to both its ends by relaxations in short steps, and gave the vibrations, by differences of its forces. Its basis is def2-SVP on H to F, and def2-TZVP on heavier atoms without the main groups' f functions, with diffuse functions on N, chalcogens and halogens. Every structure, vibration and energy here is from DFT or beyond. ", "energies": "Final energies are single points by PySCF, in the def2-TZVPD basis with density fitting, in SMD's continuum of water at 25 °C, with SMD18's radii for Br and I and at least 2 Å for each metal. Elements past Kr have def2's scalar-relativistic core potentials, and there is no other relativity, no spin–orbit coupling and no counterpoise correction. The second continuum is C-PCM, with 1.2 times the van der Waals radii (1.32 Å for H, and at least 2.4 Å for metals) and no surface tensions. The values in a vacuum are on the same structures. There most ions with two or more negative charges don't bind their last electrons, which only the basis holds in. CCSD(T) is a composite estimate of its basis limit in a vacuum, with ωB97M-V's solvation energy added: Hartree–Fock in quadruple zeta, MP2's correlation extrapolated from triple and quadruple zeta (both by PySCF), and Psi4's DLPNO-CCSD(T) less its local MP2 in triple zeta, with its normal cut-offs, but for a tight one on pairs and looser ones on triples. The bases are jun-cc-pV(n+d)Z for H, B to F and Al to Cl, cc-pwCVnZ for the d block, and aug-cc-pwCVnZ less its highest diffuse shell for the heavier p block, with core potentials from Cu on. The d block's outer cores and the heavier p block's d shells are correlated, and other cores are frozen. On 14 small reactions of ours, the local approximation was 0.014 eV (0.6% of their mean size) from canonical CCSD(T) on average, and at most 0.04 eV (3%), and bound every complex a little too weakly.", "charges_and_bond_orders": "Charges, Wiberg's bond orders (both in intrinsic atomic orbitals) and frontier levels are ωB97M-V's in SMD. Atoms are numbered by their lines in that point's own structure, and angles are in degrees.", "free_energies": "A free energy adds to each method's energy the zero-point and thermal terms of a rigid rotor and harmonic oscillator, with Grimme's free-rotor entropy for soft modes, at 1 mol/L. Each state is the lowest arrangement that was found for it, with no symmetry number or entropy of conformers, so values are for one bond. Changes of conformer and of hydrogen bonds, the moves of protons away from an intermediate's centre or within the reactants' and products' complexes, and a metal's uptake of water are all taken to be fast.", "barriers_and_rates": "The barrier is the largest rise in free energy along the path, from the separate reactants, their complex, or any intermediate that is reached before that rise's top. B3LYP-D4, with estimated thermal terms, judges which minima off the path are so reached. But where such a minimum seemed deep enough to raise the barrier, and its way in lay within about 30 kJ/mol of that top, ωB97M-V at 25 °C settles it for all methods. Every method's barrier is along the path that is lowest by ωB97M-V, which needn't be its own lowest. Rates are Eyring's, with no tunnelling or recrossing. The continuum is that of pure water at 25 °C at every temperature, which is a rough stand-in for a hot or concentrated bath, and its own entropy is counted in the energy. Bringing molecules together costs a gas's entropy here, so a barrier from the separate reactants probably grows too fast with temperature, by roughly 15 kJ/mol in 100 K, and these rates give no reliable activation energy."}, "known_errors": "These calculations missed their check against measurements, in every method. On 31 measured rates of molecules in water, ωB97M-V's barriers are 13 kJ/mol (17%) off on average, which is over a hundredfold in rate. It orders 49 of 53 clearly different pairs of molecules' rates rightly, but its differences are about as far off as the measured ones are large. Against 19 etch rates of Si, Ge and their compounds, each taken as one site's barrier, it's 27 kJ/mol (30%) off, and orders only 16 of 21 clear pairs rightly, so it doesn't predict selectivities. Its 22 activation energies are 30 kJ/mol (51%) too low on average. No molecule tested an oxidation, fluoride's attack on Si, or any bond of Si or Ge but Si–O, and nothing tested HfO₂, ZrO₂, a low-k film or any III–V compound but AlN. For Si–Si and Si–H bonds, ωB97M-V's barriers are 4 kJ/mol (5%) off on average against five etch rates of silicon, in baths with no oxidant. In our own tests, three new searches in place of the one, with an earlier and less thorough way of following them up, moved 102 barriers by 4 kJ/mol (6%) on average, 13 of them by over 10, and by at most 26. Converging and vibrating the structures again in a triple-zeta basis on every atom moved 21 smaller cases' barriers by 1.2 kJ/mol (1.4%) on average, and by at most 4. The forces leave out the grid's response. Adding it, on a finer grid, moved 34 structures' free energies by 0.3 kJ/mol on average (0.4% of a typical barrier), and by at most 3.", "separate_reactants": {"about": "The zero of every level is the cluster alone at 1 mol/L, and the etchant together with its waters at 1 mol/L, each in the continuum.", "cluster": {"centre": "Si2", "centre's_charge": 0.72, "centre's_neighbours": [{"atoms": "Si2–Si5", "group": "SiH₂(Si), which leaves", "length_ang": 2.368, "bond_order": 0.94, "charge": 0.16}, {"atoms": "Si2–O1", "group": "OH", "length_ang": 1.668, "bond_order": 0.75, "charge": -0.9, "hydrogen_bonds_accepted": 0, "angle_from_the_leaving_atom": 122}, {"atoms": "Si2–Si3", "group": "SiH₂(Si)", "length_ang": 2.367, "bond_order": 0.95, "charge": 0.16, "angle_from_the_leaving_atom": 88}, {"atoms": "Si2–H7", "group": "H", "length_ang": 1.486, "bond_order": 0.93, "charge": -0.14, "angle_from_the_leaving_atom": 110}], "highest_filled_eV": -8.789, "lowest_empty_eV": 0.401}, "etchant_with_its_waters": {"molecules": "HF + 3 H₂O", "highest_filled_eV": -11.694}}, "mechanism": "associative: the centre takes a new group, and the bond breaks afterwards", "lowest_path_found": [{"point": "the reactants' complex", "molecules": "Si₄H₈O + HF + 3 H₂O", "free_energy_at_25_C_kJ_per_mol": {"ωB97M-V": 21.7, "PBE0-D3(BJ)": 16.5, "r²SCAN-D4": 17.2, "LC-ωPBE-D3(BJ)": 20.0, "CCSD(T)": 23.6, "ωB97M-V in C-PCM": 22.3}, "energy_without_thermal_terms_by_ωB97M-V_kJ_per_mol": -29.5, "centre": "Si2", "centre's_charge": 0.7, "centre's_neighbours": [{"atoms": "Si2–Si5", "group": "SiH₂(Si), which leaves", "length_ang": 2.366, "bond_order": 0.95, "charge": 0.17}, {"atoms": "Si2–O1", "group": "OH", "length_ang": 1.665, "bond_order": 0.76, "charge": -0.89, "hydrogen_bonds_accepted": 1, "angle_from_the_leaving_atom": 121}, {"atoms": "Si2–Si3", "group": "SiH₂(Si)", "length_ang": 2.368, "bond_order": 0.94, "charge": 0.15, "angle_from_the_leaving_atom": 88}, {"atoms": "Si2–H11", "group": "H", "length_ang": 1.487, "bond_order": 0.93, "charge": -0.14, "angle_from_the_leaving_atom": 111}]}, {"point": "saddle 1", "what": "Between the two ends of its descents, Si2–F6 forms and H18 moves from F6 to O7.", "unstable_mode_per_cm": "203i", "that_mode_mostly_changes": ["Si2–F6", "F6–H18", "O7–H18"], "free_energy_at_25_C_kJ_per_mol": {"ωB97M-V": 54.6, "PBE0-D3(BJ)": 54.9, "r²SCAN-D4": 50.6, "LC-ωPBE-D3(BJ)": 57.0, "CCSD(T)": 64.3, "ωB97M-V in C-PCM": 60.9}, "energy_without_thermal_terms_by_ωB97M-V_kJ_per_mol": 1.8, "centre": "Si2", "centre's_charge": 0.79, "centre's_neighbours": [{"atoms": "Si2–Si5", "group": "SiH₂(Si), which leaves", "length_ang": 2.423, "bond_order": 0.87, "charge": 0.09}, {"atoms": "Si2–O1", "group": "OH", "length_ang": 1.695, "bond_order": 0.7, "charge": -0.86, "hydrogen_bonds_accepted": 1, "angle_from_the_leaving_atom": 107}, {"atoms": "Si2–Si3", "group": "SiH₂(Si)", "length_ang": 2.358, "bond_order": 0.95, "charge": 0.17, "angle_from_the_leaving_atom": 85}, {"atoms": "Si2–F6", "group": "F", "length_ang": 2.223, "bond_order": 0.17, "charge": -0.63, "hydrogen_bonds_accepted": 1, "angle_from_the_leaving_atom": 172}, {"atoms": "Si2–H11", "group": "H", "length_ang": 1.484, "bond_order": 0.89, "charge": -0.17, "angle_from_the_leaving_atom": 100}], "other_changing_bonds": [{"atoms": "F6–H18", "length_ang": 1.247, "bond_order": 0.32}, {"atoms": "O7–H18", "length_ang": 1.118, "bond_order": 0.51}], "other_imaginary_modes_counted_as_real_per_cm": ["50i"]}, {"point": "intermediate 1", "what": "an adduct", "molecules": "Si₄H₈OF⁻ + H₃O⁺ + 2 H₂O", "free_energy_at_25_C_kJ_per_mol": {"ωB97M-V": 38.1, "PBE0-D3(BJ)": 38.0, "r²SCAN-D4": 33.4, "LC-ωPBE-D3(BJ)": 46.0, "CCSD(T)": 46.2, "ωB97M-V in C-PCM": 48.8}, "energy_without_thermal_terms_by_ωB97M-V_kJ_per_mol": -19.4, "centre": "Si2", "centre's_charge": 0.94, "centre's_neighbours": [{"atoms": "Si2–Si5", "group": "SiH₂(Si), which leaves", "length_ang": 2.541, "bond_order": 0.74, "charge": -0.01}, {"atoms": "Si2–O1", "group": "OH", "length_ang": 1.728, "bond_order": 0.63, "charge": -0.84, "hydrogen_bonds_accepted": 1, "angle_from_the_leaving_atom": 97}, {"atoms": "Si2–Si3", "group": "SiH₂(Si)", "length_ang": 2.368, "bond_order": 0.92, "charge": 0.13, "angle_from_the_leaving_atom": 81}, {"atoms": "Si2–F6", "group": "F", "length_ang": 1.775, "bond_order": 0.39, "charge": -0.64, "hydrogen_bonds_accepted": 1, "angle_from_the_leaving_atom": 176}, {"atoms": "Si2–H11", "group": "H", "length_ang": 1.494, "bond_order": 0.86, "charge": -0.2, "angle_from_the_leaving_atom": 89}], "imaginary_modes_counted_as_real_per_cm": ["72i", "17i"]}, {"point": "saddle 2", "what": "Between the two ends of its descents, Si2–Si5 breaks.", "unstable_mode_per_cm": "111i", "that_mode_mostly_changes": ["Si2–Si5"], "free_energy_at_25_C_kJ_per_mol": {"ωB97M-V": 48.9, "PBE0-D3(BJ)": 51.7, "r²SCAN-D4": 48.7, "LC-ωPBE-D3(BJ)": 65.2, "CCSD(T)": 59.4, "ωB97M-V in C-PCM": 61.0}, "energy_without_thermal_terms_by_ωB97M-V_kJ_per_mol": -10.8, "centre": "Si2", "centre's_charge": 1.12, "centre's_neighbours": [{"atoms": "Si2–Si5", "group": "SiH₂(Si), which leaves", "length_ang": 3.01, "bond_order": 0.36, "charge": -0.25}, {"atoms": "Si2–O1", "group": "OH", "length_ang": 1.695, "bond_order": 0.67, "charge": -0.86, "hydrogen_bonds_accepted": 1, "angle_from_the_leaving_atom": 88}, {"atoms": "Si2–Si3", "group": "SiH₂(Si)", "length_ang": 2.362, "bond_order": 0.93, "charge": 0.14, "angle_from_the_leaving_atom": 75}, {"atoms": "Si2–F6", "group": "F", "length_ang": 1.694, "bond_order": 0.5, "charge": -0.61, "hydrogen_bonds_accepted": 1, "angle_from_the_leaving_atom": 176}, {"atoms": "Si2–H11", "group": "H", "length_ang": 1.478, "bond_order": 0.88, "charge": -0.17, "angle_from_the_leaving_atom": 85}]}, {"point": "intermediate 2", "what": "an intermediate with the bond broken and a new group on the centre", "molecules": "Si₄H₈OF⁻ + H₃O⁺ + 2 H₂O", "free_energy_at_25_C_kJ_per_mol": {"ωB97M-V": 15.5, "PBE0-D3(BJ)": 17.6, "r²SCAN-D4": 9.7, "LC-ωPBE-D3(BJ)": 29.0, "CCSD(T)": 23.8, "ωB97M-V in C-PCM": 24.1}, "energy_without_thermal_terms_by_ωB97M-V_kJ_per_mol": -38.8, "centre": "Si2", "centre's_charge": 1.25, "centre's_neighbours": [{"atoms": "Si2–Si5", "group": "SiH₂(Si), which leaves", "length_ang": 4.123, "bond_order": 0, "charge": -0.3}, {"atoms": "Si2–O1", "group": "OH", "length_ang": 1.653, "bond_order": 0.78, "charge": -0.87, "hydrogen_bonds_accepted": 1, "angle_from_the_leaving_atom": 53}, {"atoms": "Si2–Si3", "group": "SiH₂(Si)", "length_ang": 2.345, "bond_order": 0.95, "charge": 0.13, "angle_from_the_leaving_atom": 65}, {"atoms": "Si2–F6", "group": "F", "length_ang": 1.649, "bond_order": 0.58, "charge": -0.58, "hydrogen_bonds_accepted": 1, "angle_from_the_leaving_atom": 99}, {"atoms": "Si2–H11", "group": "H", "length_ang": 1.479, "bond_order": 0.9, "charge": -0.17, "angle_from_the_leaving_atom": 153}]}, {"point": "saddle 3", "what": "Between the two ends of its descents, H20 moves from O8 to Si5.", "unstable_mode_per_cm": "811i", "that_mode_mostly_changes": ["O8–H20", "Si5–H20"], "free_energy_at_25_C_kJ_per_mol": {"ωB97M-V": 12.8, "PBE0-D3(BJ)": 14.6, "r²SCAN-D4": 3.6, "LC-ωPBE-D3(BJ)": 23.6, "CCSD(T)": 21.4, "ωB97M-V in C-PCM": 18.2}, "energy_without_thermal_terms_by_ωB97M-V_kJ_per_mol": -31.8, "note": "By ωB97M-V, with the thermal terms, it lies under a neighbouring minimum, and so is no barrier from that side.", "centre": "Si2", "centre's_charge": 1.26, "centre's_neighbours": [{"atoms": "Si2–Si5", "group": "SiH₂(Si), which leaves", "length_ang": 4.26, "bond_order": 0, "charge": -0.18}, {"atoms": "Si2–O1", "group": "OH", "length_ang": 1.653, "bond_order": 0.77, "charge": -0.87, "hydrogen_bonds_accepted": 1, "angle_from_the_leaving_atom": 54}, {"atoms": "Si2–Si3", "group": "SiH₂(Si)", "length_ang": 2.354, "bond_order": 0.94, "charge": 0.14, "angle_from_the_leaving_atom": 63}, {"atoms": "Si2–F6", "group": "F", "length_ang": 1.647, "bond_order": 0.58, "charge": -0.58, "hydrogen_bonds_accepted": 1, "angle_from_the_leaving_atom": 102}, {"atoms": "Si2–H11", "group": "H", "length_ang": 1.478, "bond_order": 0.9, "charge": -0.17, "angle_from_the_leaving_atom": 151}], "other_changing_bonds": [{"atoms": "Si5–H20", "length_ang": 1.949, "bond_order": 0.43}, {"atoms": "O8–H20", "length_ang": 1.164, "bond_order": 0.47}]}, {"point": "the products' complex", "molecules": "Si₄H₉OF + 3 H₂O", "free_energy_at_25_C_kJ_per_mol": {"ωB97M-V": -136.6, "PBE0-D3(BJ)": -116.1, "r²SCAN-D4": -128.5, "LC-ωPBE-D3(BJ)": -128.6, "CCSD(T)": -133.3, "ωB97M-V in C-PCM": -136.1}, "energy_without_thermal_terms_by_ωB97M-V_kJ_per_mol": -186.5, "centre": "Si2", "centre's_charge": 1.29, "centre's_neighbours": [{"atoms": "Si2–Si5", "group": "SiH₃(Si), which leaves", "length_ang": 4.339, "bond_order": 0, "charge": 0.4}, {"atoms": "Si2–O1", "group": "OH", "length_ang": 1.636, "bond_order": 0.8, "charge": -0.91, "hydrogen_bonds_accepted": 1}, {"atoms": "Si2–Si3", "group": "SiH₂(Si)", "length_ang": 2.349, "bond_order": 0.93, "charge": 0.13}, {"atoms": "Si2–F6", "group": "F", "length_ang": 1.636, "bond_order": 0.6, "charge": -0.59, "hydrogen_bonds_accepted": 0}, {"atoms": "Si2–H11", "group": "H", "length_ang": 1.479, "bond_order": 0.89, "charge": -0.18}]}], "barrier": {"at_25_C_kJ_per_mol": {"ωB97M-V": 54.6, "PBE0-D3(BJ)": 54.9, "r²SCAN-D4": 50.6, "LC-ωPBE-D3(BJ)": 65.2, "CCSD(T)": 64.3, "ωB97M-V in C-PCM": 61.0}, "range_over_the_methods_kJ_per_mol": 14.6, "that_range_as_percent_of_ωB97M-V's_barrier": 27, "by_ωB97M-V_it_runs": "from the separate reactants to saddle 1", "its_parts_by_ωB97M-V_kJ_per_mol": {"energy_in_a_vacuum": 15.6, "the_continuum": -13.8, "zero_point_energy": 3.4, "thermal_enthalpy": 0.8, "minus_T_times_entropy": 48.6}, "the_same_rise_by_the_structures'_B3LYP-D4_kJ_per_mol": 60.0}, "rates": [{"celsius": 25, "barrier_by_ωB97M-V_kJ_per_mol": 54.6, "log10_of_the_rate_per_second_with_1_mol_per_L_of_etchant": {"ωB97M-V": 3.2, "PBE0-D3(BJ)": 3.2, "r²SCAN-D4": 3.9, "LC-ωPBE-D3(BJ)": 1.4, "CCSD(T)": 1.5, "ωB97M-V in C-PCM": 2.1}, "log10_of_the_dilute_rate_constant_from_the_separate_reactants_by_ωB97M-V_L_per_mol_s": 3.2}, {"celsius": 80, "barrier_by_ωB97M-V_kJ_per_mol": 64.4, "log10_of_the_rate_per_second_with_1_mol_per_L_of_etchant": {"ωB97M-V": 3.3, "PBE0-D3(BJ)": 3.3, "r²SCAN-D4": 3.9, "LC-ωPBE-D3(BJ)": 1.7, "CCSD(T)": 1.9, "ωB97M-V in C-PCM": 2.4}}], "net_reaction": {"about": "That bond's reaction with the neutral reagent, between separate molecules in the continuum with no explicit water, each at 1 mol/L but for water, which is pure. Against eight measured equilibria, ωB97M-V's net reactions are 28 kJ/mol (109%) too favourable for the four in which HF replaces a borate's OH, and 6 (47%) off on average for the rest. Against the NBS tables (Wagman et al., J. Phys. Chem. Ref. Data 11, Suppl. 2, 1982), ωB97M-V in SMD hydrates a lone HF 14 kJ/mol (43%) too weakly, and a water 4 kJ/mol (16%) too strongly, which by itself makes the side with HF too high.", "smiles": "F + O[SiH]1[SiH2][SiH2][SiH2]1 >> O[SiH](F)[SiH2][SiH2][SiH3]", "free_energy_at_25_C_kJ_per_mol": {"ωB97M-V": -161.1, "PBE0-D3(BJ)": -140.9, "r²SCAN-D4": -157.0, "LC-ωPBE-D3(BJ)": -153.5, "CCSD(T)": -155.7, "ωB97M-V in C-PCM": -159.9}, "energy_without_thermal_terms_by_ωB97M-V_kJ_per_mol": -194.4}, "other_saddles_or_held_points": {"about": "These are the structures' own B3LYP-D4 energies, with no thermal terms, above the reactants' complex. None is on the paths above.", "list": [{"between": ["intermediate 2", "an adduct"], "is_a_saddle": true, "energy_kJ_per_mol": 46.9, "changing_bonds_ang": ["O–H 1.45", "Si–Si 3.00", "O–H 1.05"]}, {"between": ["intermediate 1", "an adduct"], "is_a_saddle": true, "energy_kJ_per_mol": 47.3, "changing_bonds_ang": ["O–H 1.17", "O–H 1.24"]}, {"between": ["the products' complex", "an adduct"], "is_a_saddle": true, "energy_kJ_per_mol": 51.8, "changing_bonds_ang": ["O–H 1.43", "Si–Si 3.06", "O–H 1.06"]}, {"between": ["the reactants' complex", "an adduct"], "is_a_saddle": true, "energy_kJ_per_mol": 54.1, "changing_bonds_ang": ["Si–F 2.04", "F–H 1.32", "O–H 1.08", "O–H 1.05", "O–H 1.49"]}]}, "starts_in_the_search": 9337, "series": ["SiH(OH) in a ring of SiH₂, in which what changes is the ring's size", "SiH(OH)–SiH₂ in the ring SiH(OH)(SiH₂)₃ with each etchant"], "structures_ang": {"the separate cluster": ["O -2.357 -1.635 0.413", "Si -1.235 -0.634 -0.308", "Si 1.055 -1.220 -0.429", "Si 1.514 1.101 -0.388", "Si -0.582 1.422 0.666", "H -2.179 -1.935 1.318", "H -1.766 -0.391 -1.676", "H 1.549 -2.042 -1.565", "H 1.513 -1.834 0.849", "H 2.722 1.540 0.358", "H 1.542 1.685 -1.756", "H -0.415 1.286 2.140", "H -1.359 2.657 0.380"], "the reactants' complex": ["O -0.690 -1.716 0.216", "Si -0.165 -0.717 1.440", "Si 0.091 1.607 1.066", "Si 1.857 1.538 2.641", "Si 2.091 -0.767 2.154", "F 0.256 0.508 -3.180", "O 0.975 -1.765 -1.856", "O -1.941 1.152 -2.454", "O -2.986 -0.823 -1.012", "H -0.074 -1.776 -0.573", "H -1.082 -0.943 2.588", "H 0.656 1.865 -0.288", "H -1.052 2.530 1.294", "H 1.372 1.759 4.029", "H 3.035 2.409 2.390", "H 2.998 -0.931 0.984", "H 2.513 -1.704 3.228", "H -3.373 -1.520 -1.564", "H 0.788 -0.939 -2.354", "H -0.681 0.795 -2.854", "H 1.888 -1.671 -1.542", "H -1.909 1.932 -1.876", "H -2.210 -1.241 -0.568", "H -2.354 0.419 -1.909"], "saddle 1": ["O -1.967 -0.448 -0.963", "Si -0.359 -0.396 -1.497", "Si 1.401 0.545 -0.241", "Si 2.094 1.743 -2.151", "Si -0.146 1.580 -2.884", "F -0.237 -2.174 -0.169", "O -0.705 -1.899 2.132", "O -2.496 -0.052 1.713", "O 1.413 -0.975 3.416", "H -2.541 0.180 -1.428", "H 0.042 -1.447 -2.466", "H 2.358 -0.329 0.492", "H 0.827 1.515 0.737", "H 3.027 0.935 -2.985", "H 2.695 3.087 -1.940", "H -0.361 1.525 -4.360", "H -0.878 2.785 -2.384", "H -0.454 -2.045 1.052", "H -1.418 -1.183 2.121", "H 0.097 -1.527 2.613", "H -2.401 -0.154 0.734", "H -3.410 -0.307 1.913", "H 2.153 -0.882 2.794", "H 1.265 -0.076 3.753"], "intermediate 1": ["O 1.064 -0.653 1.465", "Si -0.073 -1.441 0.430", "Si -1.376 -0.371 -1.232", "Si -3.382 -1.035 -0.210", "Si -2.149 -0.925 1.800", "F 1.303 -1.806 -0.631", "O 0.805 3.103 0.035", "O 2.508 1.206 0.431", "O 2.902 -0.008 -1.786", "H 0.655 -0.301 2.270", "H -0.331 -2.900 0.620", "H -1.109 -0.577 -2.688", "H -1.272 1.104 -0.990", "H -4.567 -0.156 -0.419", "H -3.765 -2.419 -0.609", "H -2.655 -1.859 2.861", "H -2.398 0.447 2.359", "H 2.356 -0.777 -1.496", "H 0.005 2.709 -0.354", "H 1.099 3.764 -0.612", "H 1.963 0.469 0.894", "H 1.860 1.977 0.258", "H 3.799 -0.356 -1.912", "H 2.757 0.804 -0.483"], "saddle 2": ["O 1.684 -0.264 -0.772", "Si 0.819 -1.591 -0.169", "Si -1.129 -1.129 1.084", "Si -0.238 0.269 2.738", "Si 1.823 -0.855 2.571", "F 0.149 -1.975 -1.676", "O -1.156 2.708 -0.345", "O 0.324 1.528 -2.085", "O -1.105 -0.166 -3.361", "H 2.251 0.136 -0.091", "H 1.615 -2.822 0.019", "H -1.602 -2.423 1.659", "H -2.208 -0.636 0.178", "H -1.113 0.418 3.944", "H -0.160 1.640 2.135", "H 2.802 -0.170 3.503", "H 1.492 -2.088 3.389", "H -0.276 0.926 -2.665", "H -0.897 2.416 0.547", "H -2.086 2.441 -0.433", "H -0.277 1.998 -1.398", "H 0.914 0.882 -1.569", "H -0.870 -0.281 -4.296", "H -0.758 -0.960 -2.905"], "intermediate 2": ["O 0.087 -1.172 -1.404", "Si -1.237 -0.236 -1.726", "Si -0.682 2.030 -1.967", "Si 0.625 2.659 -0.112", "Si 2.182 0.925 0.263", "F -2.249 -0.368 -0.431", "O -1.502 -0.189 2.325", "O 0.717 -1.433 1.933", "O 0.022 -3.332 0.344", "H 0.783 -0.772 -0.823", "H -1.956 -0.926 -2.819", "H 0.093 2.122 -3.237", "H -1.948 2.794 -2.153", "H -0.345 2.778 1.019", "H 1.097 4.057 -0.375", "H 3.020 1.074 -0.989", "H 3.107 1.568 1.274", "H -0.007 -2.768 -0.460", "H -1.925 -0.192 1.446", "H -0.173 -0.965 2.144", "H 0.484 -2.245 1.347", "H 1.235 -0.768 1.320", "H 0.700 -4.004 0.168", "H -2.129 -0.638 2.914"], "saddle 3": ["O -0.216 1.412 -0.772", "Si -0.478 1.915 0.781", "Si 1.290 1.246 2.184", "Si 2.877 0.299 0.733", "Si 1.816 -1.462 -0.436", "F -1.873 1.203 1.290", "O -2.402 -1.585 0.923", "O -1.125 -1.764 -1.370", "O -2.013 0.380 -2.634", "H 0.268 0.564 -0.881", "H -0.812 3.352 0.686", "H 1.752 2.436 2.950", "H 0.749 0.253 3.153", "H 3.272 1.413 -0.180", "H 4.102 -0.053 1.514", "H 2.889 -1.873 -1.412", "H 1.923 -2.547 0.609", "H -1.717 0.494 -3.551", "H -3.349 -1.790 0.871", "H -0.025 -1.531 -1.072", "H -1.648 -1.730 -0.505", "H -1.460 -0.990 -1.926", "H -2.357 -0.639 1.151", "H -1.463 0.996 -2.104"], "the products' complex": ["O -0.292 1.189 -1.652", "Si -1.348 -0.017 -1.978", "Si -0.549 -2.106 -1.260", "Si 0.115 -1.924 0.986", "Si -1.614 -0.963 2.248", "F -1.588 -0.078 -3.595", "O 2.406 1.691 1.057", "O -0.144 2.673 0.718", "O 2.260 0.655 -1.462", "H -1.979 0.358 1.671", "H -2.655 0.384 -1.413", "H -1.643 -3.107 -1.385", "H 0.584 -2.527 -2.128", "H 0.454 -3.267 1.532", "H 1.326 -1.066 1.071", "H -1.206 -0.764 3.664", "H -2.818 -1.835 2.217", "H 2.381 0.949 1.680", "H 1.484 2.049 1.050", "H 2.428 1.018 -0.553", "H -0.801 2.351 1.353", "H -0.331 2.178 -0.111", "H 0.699 0.995 -1.653", "H 2.831 1.165 -2.056"]}, "run_times": ["search by a learned potential (OrbMol-v2) plus a model of solvation (24 atoms): 593 s on 32 vCPUs (AMD EPYC).", "convergence of saddles, with the descents to their ends, by B3LYP-D4 in C-PCM water, in PySCF, 7 runs (24 atoms): 308 to 1,349 s each on 8 vCPUs (AMD EPYC, Intel Xeon).", "relaxation of the lowest candidates by B3LYP-D4 in C-PCM water, in PySCF, 5 runs (24 atoms): 117 to 487 s each on 8 vCPUs (AMD EPYC, Intel Xeon).", "vibrations by B3LYP-D4 in C-PCM water, in PySCF, 9 runs (13 to 24 atoms): 102 to 816 s each on 16 vCPUs (AMD EPYC, Intel Xeon).", "def2-TZVPD single points in PySCF, in four functionals in SMD water, and in ωB97M-V also in C-PCM and a vacuum, 16 runs (2 to 24 atoms): 11 to 1,133 s each on 4 vCPUs (AMD EPYC, Intel Xeon).", "search by a learned potential (OrbMol-v2) plus a model of solvation, 3 runs (11 to 15 atoms): 25 to 238 s each on 16 vCPUs (AMD EPYC).", "relaxation of the lowest candidates by B3LYP-D4 in C-PCM water, in PySCF, 4 runs (2 to 15 atoms): 12 to 367 s each on 4 vCPUs (AMD EPYC).", "vibrations by B3LYP-D4 in C-PCM water, in PySCF, 2 runs (2 to 11 atoms): 7 to 113 s each on 4 vCPUs (AMD EPYC).", "search by a learned potential (OrbMol-v2) plus a model of solvation (2 atoms): 11 s on 4 vCPUs (AMD EPYC)."]}